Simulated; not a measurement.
{"formula": "CoTi2S4", "space_group": "C2/m", "property": "surface energy and work function", "of": {"face": "(0 0 1)", "termination": "S, with Ti at 0.24 Å beneath it as cut"}, "method": {"name": "r²SCAN on a slab", "program": "dft", "known_error": "In our r²SCAN tests on four faces of Fe and Ni, work functions were 0.25 to 1.0 eV too low, and Fe's mean surface energy matched measurement; other magnets' are untested."}, "notes": ["Those differ slightly, which adds to the error of any difference between the runs, and can by itself fail a check.", "The slab was started in the crystal's magnetic order, and no other was tried at the face.", "The surface stress is rough: in our test on one face of a metal, it went from 0.8 to 1.9 N/m with the mesh and the thickness.", "The moments are sizes, for each element's outermost atoms, however deep those lie. Each is within a sphere whose radius is about 0.4 of its atom's shortest bond, so a change in that bond at the face changes the value by that alone.", "The cut breaks 9.2 Ti–S (2.46 Å) bonds per nm², for the two new faces together.", "The slab is bare and stoichiometric. A learned potential (PET-OMat) chose its cut and starting positions, from which r²SCAN relaxed it. A reconstruction may have been missed, and no other thickness was tried.", "The remaining notes are on the crystal's structure and ground state.", "Without a U, r²SCAN can turn an insulating sulfide or selenide with moments into a metal, as r²SCAN did GaV₄S₈ in our tests, though most such metals had no gap in HSE06 either.", "r²SCAN can give a metal moments that are too large, or that the real one lacks, and can choose the wrong order."], "values": {"surface_energy_J_per_m2": 0.44, "work_function_eV": 4.85, "tensile_surface_stress_averaged_over_directions_N_per_m": 0.7, "outer_atoms_move_out_from_slab_middle_A": {"S": 0.09}, "moment_within_spheres_of_topmost_atoms_μB": {"Co": 1.79}, "their_moment_within_spheres_in_the_crystal_μB": {"Co": 1.76}}, "structure": {"cell": {"a": 12.762, "b": 3.414, "c": 5.906, "beta": 117.47}, "sites": [["Co", "2a", 0, 0, 0], ["Ti", "4i", 0.254, 0, 0.2432], ["S", "4i", 0.1195, 0, 0.7908], ["S", "4i", 0.375, 0, 0.7107]], "relaxed_in": "r²SCAN", "starting_structure": "a calculated one from the Materials Project", "slab": {"atoms": 28, "thickness_A": 10.5, "surface_cell": {"a": 6.6, "b": 6.83, "gamma": 105.0}}}, "ground_state": {"method": "r²SCAN", "program": "dft", "energy_above_hull_meV_per_atom": 0, "magnetic_order": "antiferromagnetic"}, "run_times": {"this_property": ["The learned potential PET-OMat, first guess at the structure, which DFT may not use (14 atoms): 9 s on 4 vCPUs (Intel Xeon).", "The learned potential PET-OMat, screening and relaxations of candidate slabs, 3 runs (at most 96 atoms): from 60 s (1 face) to 4.9 min (16 faces) on 16 vCPUs (AMD EPYC), summing to 6.9 min.", "r²SCAN relaxation in a fixed cell, 4 runs (spin-polarised, cell with vacuum): from 45 s (28 atoms, 36 k-points, 6 steps) to 2.9 min (28 atoms, 42 k-points, 5 steps) on 16 vCPUs (AMD EPYC), summing to 7.7 min.", "r²SCAN single point, 5 runs (spin-polarised): from 47 s (28 atoms, 72 k-points, cell with vacuum) to 2.0 min (56 atoms, 48 k-points, cell with vacuum) on 16 vCPUs (AMD EPYC), summing to 6.8 min.", "r²SCAN single point, 2 runs (28 atoms, 80 k-points, spin-polarised, cell with vacuum): 5.5 to 10 min each on 16 vCPUs (AMD EPYC).", "Together these used 10 vCPU-hours.", "These runs were for 4 cuts of its faces together."]}}